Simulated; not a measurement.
{"formula": "BaSrMg2", "space_group": "Fm-3m", "property": "optical response and colour of a metal", "method": {"name": "r²SCAN", "program": "dft", "known_error": "In our tests on 21 metals, its reflectance near 633 nm missed the measured one by 4 percentage points in the median, but by 19 to 28 in copper, TiN and AuAl₂, and in an earlier test by 38 in VN."}, "notes": ["The spectrum is that of independent particles, without local fields or spin–orbit coupling. The free electrons' damping isn't calculated, but taken as 0.1 eV. The transitions between bands are smeared by 0.1 eV, and their lifetimes, which would smooth peaks and dips, are left out.", "A reflectance is a flat surface's at normal incidence, and the colour is that of its mirror reflection in daylight. They and ε are means over polarisations. The film is free-standing and has that mean ε, and the sunlight is AM1.5G. The sphere is far smaller than the wavelength, and a value for a range is a mean over photon energy. The dip is the lowest clear local minimum from 390 to 750 nm, and its place is only rough.", "The lowest plasmon is taken as the first energy at which ε₁ rises through zero with an ε₂ under 2, or under 5 if that zero is sharp. The strongest peak of energy loss can lie far higher."], "structure": {"cell": {"a": 8.575}, "sites": [["Ba", "4a", 0, 0, 0], ["Sr", "4b", 0.5, 0.5, 0.5], ["Mg", "8c", 0.25, 0.25, 0.25]], "relaxed_in": "r²SCAN", "starting_structure": "a calculated one from the Alexandria database"}, "values": {"unscreened_plasma_energy_of_free_electrons_eV": 3.38, "lowest_plasmon_eV": 7.76, "interband_onset_eV": null, "reflectance_percent": {"450 nm": 56, "550 nm": 56, "633 nm": 52, "650 nm": 50}, "permittivity_at_633_nm": {"ε1": -2.8, "ε2": 13}, "dip_in_reflectance": {"wavelength_nm": 700, "reflectance_percent": 49}, "interband_ε2": {"0.5 eV": 70, "0.75 eV": 29, "1 eV": 12, "1.25 eV": 11, "1.5 eV": 11, "2 eV": 13, "3 eV": 5.9, "5 eV": 2.2}, "plasmonic_quality_−ε1/ε2_at_633_nm": 0.21, "colour_CIELAB": {"L*": 79, "a*": -3, "b*": 0, "C*": 3}, "sunlight_absorbed_by_an_opaque_piece_percent": 39, "daylight_through_a_10_nm_film_percent": 36, "absorption_of_a_small_sphere_in_water_um2_per_um3": {"400 to 700 nm": 31, "700 to 1350 nm": 11}, "mean_interband_ε2_from_800_to_2500_nm": 22}, "ground_state": {"method": "r²SCAN", "program": "dft", "energy_above_hull_meV_per_atom": 38, "magnetic_order": "none"}, "notes_on_the_results": {"notes": ["With the transitions between bands, the lowest plasmon lies at 7.76 eV, where the mean ε₁ rises through zero and ε₂, with the free electrons' part, is 0.35.", "Up to 8 eV, the mean ε₂ of the transitions between bands has a local peak of 2.2 at 5.0 eV. It is already over 1 at 0.3 eV, the lowest energy that is looked at, so no onset is given. A clear window, in which it stays under 1 just above the plasmon, is looked for only where the plasmon lies under 5 eV.", "Between 0.5 and 5 eV, a small sphere of it in water absorbs with its most prominent peak at 4.24 eV, where its cross-section for each volume is 201 μm² per μm³ and ε is −2.9 + 2.1i. The sphere's plasmon needs ε₁ near −3.5 and a small ε₂."]}, "run_times": {"this_property": ["r²SCAN single point with independent-particle optics (4 atoms, 7×7×7 k-mesh, 73 bands, k·p interpolation between the k-points): 22 s on 4 vCPUs (AMD EPYC)."]}}